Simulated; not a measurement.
{"case": "F as an interstitial at the interface of Er₃Si₅(11-21) on Si(001)", "method": "The results below are calculated by density functional theory, and not measured. Each follows the name of its functional. The learned potential PET-MAD relaxed 326 starting structures. From its lowest, the roomiest holes and displacements of the best, r²SCAN in our DFT code (PAW, 500 eV, Gaussian smearing of 0.1 eV) relaxed 33 to 0.02 eV/Å on a shifted 3×3 k-mesh, and gave the listed sites' values on 6×6. The slab has a dipole correction. Its two ends are held, at the distance that PET-MAD's relaxation or else the clean cell gave, unless r²SCAN's stress across it was over 0.3 GPa and so reset that. HSE06, also in our DFT code, ran on the whole cell at r²SCAN's structures. Its value is its difference from r²SCAN on 2×2, added to r²SCAN's. Band edges are the bulk crystal's in the same functional, placed in the cell by the potential at its atoms. For the lower density, only each region's lowest site, and any undistorted rival of a distorted one, were relaxed again by r²SCAN in a wider cell, with spin where they had it and values on 2×2. The meshes leave a change of under about 0.03 eV between the densities unresolved. Er is trivalent, with its 4f shell in the core, and PET-MAD was given Y in its place. A site has spin only where a moment is given. Nothing has spin–orbit coupling.", "check_against_measurements": "This method failed its check against measurements: r²SCAN missed 14 segregation and partition energies at silicides and germanides by 0.46 eV (root mean square), against 0.28 eV for guessing zero, though nearly all of those rest on one study each and about half weren't at equilibrium. Its shifts at the lowest site missed 22 measured changes in the effective barrier, mostly at unknown densities of dopant, by 0.26 eV, against 0.29 eV for guessing no change, and had the right sign for only 11 of the 15 that were 0.1 eV or more. No measurement tested the segregation energy from the semiconductor's interior, which site is lowest, the barriers themselves, or any value in HSE06 or at the lower density.", "numerical_checks": "In 24 cases at contacts, r²SCAN single points in VASP came within 0.08 eV of our DFT code's for one segregation energy each and any shift, and a finer k-mesh moved those by up to 0.04 eV. A longer search found no lower site for that energy but for a form of Se in Si that only a dense sheet can take. A slab thinner by a fifth moved four dopants' energies at one contact by up to 0.07 eV from the semiconductor's interior and 0.13 eV from the metal's.", "limits": "This is one ordered interface at 0 K, with one dopant atom in each cell. It has no steps, dislocations, vacancies, clusters or second phases, which can dominate a real sample, and nothing tests whether so much of the dopant would dissolve.", "interface": "Calculated figures here are r²SCAN's, unless another method is named. Er₃Si₅ (AlB₂ type with ordered vacancies, space group P-62m, with a = 6.52 and c = 4.12 Å before straining) is laid with its (11-21) face on Si(001), and its [−1 1 0 0] direction along the semiconductor's [0 1 0]. The semiconductor has r²SCAN's own lattice, and the contact is strained to fit it, by −3.7% along that direction and +3.6% across it. This orientation was picked because it fits a small cell, and needn't be the one in which a real film grows. The Si ends in a plane of 4 Si, with 1 bond between those atoms. The next plane has 2 Si, and the one over it 1 Si. At the interface, 1 Si lies off the contact's own sites, and is counted with it. The bonds from the semiconductor to the contact, up to 1.2 times the sum of the covalent radii, are 5 Si–Si of 2.31 to 2.43 Å and 4 Si–Er of 3.00 to 3.33 Å. The contact lacks 1 Si, whose site 2.0 Å over the boundary is empty. The slab has 29 Å of the semiconductor under 15 Å of the contact. The contact's far face is held on the strained crystal's sites, and is bare. Hydrogen closes every bond of the semiconductor's far face. The learned potential PET-MAD searched over where each crystal ends and how the two lie, with single atoms of Er and Si added or removed, and r²SCAN relaxed 10 of its lowest structures. The lowest of those was taken. Short anneals with that potential then found no lower arrangement of the same atoms, and in r²SCAN another is only 0.18 eV higher. Er has its 4f shell in the core, and in that search the learned potential treated it as yttrium. The search may have missed a lower structure, and kept only abrupt ones, so any mixing or further reaction of the two crystals is left out. The structure wasn't compared with a measured one.", "definitions": "The segregation energy is that of the cell with F on the lowest site found at the interface, less that with it on the lowest found in one side's interior, both as an interstitial. It is negative where the dopant prefers the interface, which reaches from about 2.6 Å under the boundary to 3.4 Å over it. The boundary is the height at which Si, below, meets Er₃Si₅. The energies in sites count from that lowest site at the interface. Every cell is neutral and has one dopant, so in an interior too the dopants form a sheet. Its carriers can pass to the other side, 1 to 2 nm away, so that reference isn't a bulk crystal's at a set Fermi level. The shift is the doped cell's barrier for electrons less the clean cell's, from the electrostatic potential at the deep atoms of each side, so that it includes any band bending in the first 1 to 2 nm. The barrier for holes changes by as much the other way. A barrier lies between the Fermi level and a band edge of bulk Si, and is negative where the Fermi level is in that band. F was also tried in place of Er or Si, with DFT only where the potential put that near the lowest. Sites that replace different atoms are compared at the chemical potentials that the crystals Si and Er₃Si₅ set.", "warnings": ["HSE06 had a coarse k-mesh here, on which other contacts' shifts were up to about 0.1 eV off.", "Some of these results are doubtful; see the notes after them."], "dopant_density_in_1e14_per_cm2": 1.69, "segregation_energy_eV": {"from the interior of Si": {"r2SCAN": -2.87, "HSE06": -2.68}, "from the interior of Er₃Si₅": {"r2SCAN": -0.63, "HSE06": -0.71}}, "electron_barrier_shift_eV": {"r2SCAN": 0.02, "HSE06": 0.02}, "lowest_site_at_the_interface": {"relaxed_in": "r2SCAN", "place": "the interface", "sort": "as an interstitial", "height_over_the_boundary_A": 3.5, "neighbours": "3 Er at 2.23 to 2.32 Å", "largest_move_of_another_atom_A": 0.7}, "partition_energy_eV": {"inside Er₃Si₅ less inside Si": {"r2SCAN": -2.24, "HSE06": -1.97}}, "barriers_eV": {"r2SCAN": {"clean": {"for electrons": 0.58, "for holes": 0.2}, "doped": {"for electrons": 0.6, "for holes": 0.18}}, "HSE06": {"clean": {"for electrons": 0.77, "for holes": 0.38}, "doped": {"for electrons": 0.79, "for holes": 0.36}}}, "at_a_lower_density_in_r2SCAN": {"dopant_density_in_1e14_per_cm2": 0.42, "segregation_energy_eV": {"from the interior of Si": -2.67, "from the interior of Er₃Si₅": -0.73}, "electron_barrier_shift_eV": 0.0, "neighbours_at_the_interface": "3 Er at 2.23 to 2.32 Å"}, "sites": [{"relaxed_in": "r2SCAN", "place": "the interior of Si", "sort": "as an interstitial", "height_over_the_boundary_A": -14.6, "neighbours": "2 Si at 1.75 to 1.78 Å", "counts_as_the_interface": false, "energy_eV": {"r2SCAN": 2.87, "HSE06": 2.68}, "raises_the_upper_ends_levels_against_the_lowers_by_eV": {"r2SCAN": 0.66}}, {"relaxed_in": "r2SCAN", "place": "the interface", "sort": "as an interstitial", "height_over_the_boundary_A": -0.1, "neighbours": "1 Er at 2.02 Å", "an_atom_beside_it_bonds_to_one_beside_its_copy_in_the_next_cell": true, "largest_move_of_another_atom_A": 1.5, "counts_as_the_interface": true, "energy_eV": {"r2SCAN": 0.48}, "electron_barrier_shift_eV": {"r2SCAN": null}}, {"relaxed_in": "r2SCAN", "place": "the interface", "sort": "as an interstitial", "height_over_the_boundary_A": 0.5, "neighbours": "1 Si at 1.73 Å and 2 Er at 2.43 to 2.55 Å", "counts_as_the_interface": true, "energy_eV": {"r2SCAN": 0.45}, "electron_barrier_shift_eV": {"r2SCAN": -0.36}}, {"relaxed_in": "r2SCAN", "place": "the interface", "sort": "as an interstitial", "height_over_the_boundary_A": 1.5, "neighbours": "2 Er at 2.12 to 2.17 Å", "largest_move_of_another_atom_A": 1.4, "counts_as_the_interface": true, "energy_eV": {"r2SCAN": 0.32}, "electron_barrier_shift_eV": {"r2SCAN": 0.03}}, {"relaxed_in": "r2SCAN", "place": "the interface", "sort": "as an interstitial", "height_over_the_boundary_A": 3.5, "neighbours": "3 Er at 2.23 to 2.32 Å", "largest_move_of_another_atom_A": 0.7, "counts_as_the_interface": true, "energy_eV": {"r2SCAN": 0.0, "HSE06": 0.0}, "electron_barrier_shift_eV": {"r2SCAN": 0.02, "HSE06": 0.02}}, {"relaxed_in": "r2SCAN", "place": "the interior of Er₃Si₅", "sort": "as an interstitial", "height_over_the_boundary_A": 6.4, "neighbours": "3 Er at 2.19 to 2.26 Å", "counts_as_the_interface": false, "energy_eV": {"r2SCAN": 0.63, "HSE06": 0.71}}, {"relaxed_in": "r2SCAN", "place": "the interior of Er₃Si₅", "sort": "as an interstitial", "height_over_the_boundary_A": 9.1, "neighbours": "3 Er at 2.19 to 2.22 Å", "largest_move_of_another_atom_A": 0.7, "counts_as_the_interface": false, "energy_eV": {"r2SCAN": 0.67}}], "change_in_an_electrons_potential_energy": {"about": "In r²SCAN, with the dopant on that lowest site: the median over the other atoms in slices of 4 Å, against the deep atoms of Si.", "height_over_the_boundary_A": [-29, -26, -22, -18, -14, -10, -6, -2, 2, 6, 10, 14], "eV": [0.0, 0.0, 0.0, 0.0, 0.0, 0.0, 0.0, 0.0, -0.03, -0.06, -0.03, -0.01]}, "why_null": ["For a shift in sites: a site's form may exist only in a dense sheet, and no wider cell bore it out."], "structures": {"about": "Cartesian positions in Å, both relaxed in r²SCAN. The doped one has the lowest site at the interface, and began from PET-MAD's relaxed structure. Atoms count from 1.", "cell": [[7.6993, 0.0, 0.0], [0.0, 7.6993, 0.0], [0.0, 0.0, 58.9271]], "boundary_z": 36.98, "held_atoms": [1, 2, 9, 10, 17, 18, 25, 26, 33, 34, 35, 36, 37, 38, 39, 40, 138, 139, 140, 141, 142, 143, 144, 145], "clean": ["Si 1.615 5.769 7.873", "Si 1.963 7.694 9.159", "Si 3.884 3.845 10.519", "Si 3.847 5.770 11.878", "Si 5.772 1.921 13.239", "Si 5.775 3.846 14.600", "Si 0.000 7.695 15.962", "Si 7.700 1.922 17.323", "Si 1.615 1.920 7.874", "Si 1.963 3.845 9.159", "Si 3.884 7.695 10.518", "Si 3.847 1.920 11.879", "Si 5.772 5.770 13.239", "Si 5.775 7.695 14.600", "Si 0.000 3.846 15.962", "Si 7.700 5.770 17.324", "Si 5.465 5.769 7.873", "Si 5.813 7.694 9.159", "Si 0.034 3.845 10.518", "Si 7.697 5.770 11.878", "Si 1.922 1.921 13.239", "Si 1.925 3.846 14.600", "Si 3.850 7.695 15.961", "Si 3.850 1.921 17.321", "Si 5.465 1.920 7.873", "Si 5.813 3.845 9.159", "Si 0.034 7.695 10.518", "Si 7.697 1.920 11.878", "Si 1.922 5.770 13.239", "Si 1.925 7.695 14.600", "Si 3.850 3.846 15.961", "Si 3.849 5.771 17.322", "H 0.142 5.769 7.671", "H 2.182 5.769 6.500", "H 2.180 1.920 6.500", "H 0.142 1.920 7.673", "H 3.991 5.769 7.671", "H 6.031 5.769 6.500", "H 3.992 1.920 7.669", "H 6.032 1.920 6.500", "Si 1.926 5.771 18.685", "Si 1.926 7.697 20.045", "Si 3.851 3.846 21.412", "Si 3.851 5.774 22.771", "Si 5.779 1.920 24.134", "Si 5.778 3.849 25.491", "Si 0.004 7.696 26.875", "Si 0.005 1.936 28.227", "Si 1.942 5.762 29.595", "Si 1.930 0.005 30.935", "Si 3.871 3.848 32.411", "Si 1.926 1.922 18.684", "Si 1.927 3.846 20.047", "Si 3.851 7.697 21.408", "Si 3.851 1.920 22.774", "Si 5.780 5.773 24.130", "Si 5.784 7.694 25.497", "Si 0.003 3.852 26.855", "Si 0.005 5.763 28.237", "Si 1.948 1.926 29.573", "Si 1.977 3.831 30.963", "Si 3.859 0.021 32.294", "Si 5.774 5.771 18.684", "Si 5.774 7.697 20.044", "Si 7.699 3.846 21.405", "Si 7.699 5.772 22.763", "Si 1.921 1.921 24.130", "Si 1.921 3.850 25.484", "Si 3.849 7.692 26.841", "Si 3.848 1.921 28.188", "Si 5.757 5.768 29.574", "Si 5.757 0.011 30.903", "Si 0.003 3.819 32.230", "Si 5.774 1.922 18.683", "Si 5.773 3.846 20.046", "Si 7.699 7.697 21.404", "Si 7.699 1.921 22.766", "Si 1.921 5.775 24.126", "Si 1.918 7.696 25.493", "Si 3.846 3.850 26.839", "Si 3.845 5.770 28.204", "Si 5.756 1.938 29.559", "Si 5.740 3.846 30.945", "Si 7.675 0.009 32.251", "Si 3.876 5.853 33.714", "Si 5.837 1.866 35.117", "Si 5.760 3.864 36.368", "Si 3.871 1.869 33.757", "Si 5.871 5.785 35.003", "Si 6.613 7.634 36.326", "Si 0.004 5.749 33.540", "Si 1.863 1.847 35.014", "Si 1.833 3.895 36.179", "Si 5.948 6.898 38.513", "Si 7.677 1.924 33.620", "Si 1.863 5.878 34.959", "Si 1.401 7.690 36.438", "Si 3.659 4.083 37.575", "Er 5.676 3.975 39.400", "Er 3.044 6.722 39.163", "Er 0.394 1.217 38.985", "Si 0.079 3.909 37.706", "Si 3.244 2.158 38.978", "Si 5.222 1.135 39.633", "Si 0.239 5.863 39.315", "Er 3.417 1.698 41.843", "Er 0.677 4.452 41.851", "Er 5.841 6.790 41.637", "Si 6.653 1.963 41.486", "Si 0.972 7.603 41.480", "Si 3.501 4.554 41.106", "Si 2.927 6.532 42.212", "Si 5.469 3.890 42.260", "Er 1.055 7.014 44.403", "Er 6.006 2.046 44.413", "Er 3.428 4.463 44.232", "Si 4.252 7.311 44.085", "Si 6.288 5.265 44.103", "Si 1.043 2.055 43.442", "Si 0.550 4.080 44.739", "Si 3.055 1.566 44.741", "Er 6.353 4.620 46.962", "Er 3.604 7.373 46.951", "Er 1.033 2.058 46.776", "Si 1.843 4.913 46.637", "Si 3.888 2.868 46.625", "Si 6.413 7.422 46.098", "Si 5.851 1.713 47.321", "Si 0.705 6.878 47.324", "Er 3.966 2.242 49.485", "Er 1.215 4.995 49.491", "Er 6.364 7.386 49.315", "Si 7.196 2.516 49.227", "Si 1.490 0.526 49.229", "Si 4.027 5.053 48.665", "Si 3.459 7.031 49.893", "Si 6.005 4.482 49.894", "Er 1.565 7.548 52.061", "Er 6.525 2.588 52.061", "Er 3.952 4.975 51.882", "Si 4.786 0.121 51.748", "Si 6.797 5.809 51.748", "Si 1.627 2.650 51.205", "Si 1.063 4.636 52.427", "Si 3.613 2.085 52.427"], "doped": ["Si 1.615 5.769 7.778", "Si 1.963 7.694 9.064", "Si 3.882 3.844 10.425", "Si 3.840 5.769 11.786", "Si 5.764 1.918 13.148", "Si 5.763 3.843 14.511", "Si -0.013 7.692 15.874", "Si 7.682 1.918 17.237", "Si 1.615 1.920 7.778", "Si 1.963 3.845 9.064", "Si 3.882 7.693 10.425", "Si 3.840 1.919 11.786", "Si 5.764 5.768 13.148", "Si 5.763 7.693 14.511", "Si -0.013 3.843 15.874", "Si 7.682 5.767 17.237", "Si 5.465 5.769 7.778", "Si 5.813 7.694 9.064", "Si 0.033 3.844 10.425", "Si 7.690 5.768 11.786", "Si 1.914 1.918 13.148", "Si 1.912 3.843 14.510", "Si 3.836 7.692 15.873", "Si 3.832 1.918 17.235", "Si 5.465 1.920 7.778", "Si 5.813 3.845 9.064", "Si 0.033 7.694 10.425", "Si 7.690 1.919 11.786", "Si 1.914 5.768 13.148", "Si 1.912 7.693 14.511", "Si 3.836 3.843 15.873", "Si 3.832 5.767 17.236", "H 0.142 5.769 7.576", "H 2.182 5.769 6.405", "H 2.180 1.920 6.405", "H 0.142 1.920 7.577", "H 3.991 5.769 7.576", "H 6.031 5.769 6.405", "H 3.992 1.920 7.574", "H 6.032 1.920 6.405", "Si 1.907 5.766 18.600", "Si 1.903 7.692 19.962", "Si 3.826 3.841 21.330", "Si 3.823 5.768 22.690", "Si 5.749 1.912 24.054", "Si 5.745 3.841 25.412", "Si -0.031 7.686 26.799", "Si -0.035 1.926 28.152", "Si 1.902 5.749 29.520", "Si 1.885 -0.007 30.858", "Si 3.824 3.833 32.342", "Si 1.907 1.918 18.599", "Si 1.904 3.841 19.963", "Si 3.826 7.691 21.326", "Si 3.823 1.914 22.693", "Si 5.750 5.766 24.050", "Si 5.750 7.686 25.420", "Si -0.033 3.842 26.778", "Si -0.034 5.752 28.162", "Si 1.906 1.916 29.499", "Si 1.931 3.819 30.893", "Si 3.808 0.008 32.223", "Si 5.755 5.766 18.599", "Si 5.751 7.692 19.960", "Si 7.675 3.840 21.323", "Si 7.671 5.766 22.682", "Si 1.891 1.913 24.050", "Si 1.887 3.841 25.406", "Si 3.814 7.683 26.765", "Si 3.810 1.912 28.115", "Si 5.715 5.754 29.499", "Si 5.709 -0.004 30.831", "Si -0.043 3.806 32.165", "Si 5.755 1.918 18.598", "Si 5.750 3.841 19.962", "Si 7.674 7.691 21.321", "Si 7.670 1.915 22.685", "Si 1.891 5.767 24.047", "Si 1.884 7.688 25.415", "Si 3.811 3.839 26.762", "Si 3.805 5.759 28.127", "Si 5.716 1.925 29.488", "Si 5.696 3.834 30.875", "Si 7.629 -0.011 32.174", "Si 3.823 5.841 33.643", "Si 5.788 1.851 35.047", "Si 5.696 3.862 36.274", "Si 3.818 1.854 33.691", "Si 5.815 5.791 34.932", "Si 6.562 7.627 36.273", "Si -0.044 5.738 33.478", "Si 1.800 1.828 34.938", "Si 1.750 3.876 36.106", "Si 5.948 6.882 38.468", "Si 7.621 1.901 33.541", "Si 1.815 5.870 34.900", "Si 1.334 7.680 36.381", "Si 3.592 3.909 37.493", "Er 5.578 3.951 39.336", "Er 3.022 6.652 39.069", "Er 0.430 1.286 39.043", "Si -0.015 3.861 37.628", "Si 3.399 1.692 38.356", "Si 5.206 1.091 39.590", "Si 0.195 5.818 39.283", "Er 3.203 1.758 41.627", "Er 0.698 4.340 41.769", "Er 5.780 6.733 41.604", "Si 6.417 1.871 41.500", "Si 0.905 7.362 41.363", "Si 3.599 4.659 41.193", "Si 2.909 6.604 42.193", "Si 5.499 3.871 42.257", "Er 1.034 7.026 44.384", "Er 6.002 2.042 44.410", "Er 3.416 4.455 44.215", "Si 4.254 7.298 44.067", "Si 6.277 5.249 44.072", "Si 1.118 2.132 43.639", "Si 0.548 4.139 44.751", "Si 3.127 1.567 44.725", "Er 6.356 4.628 46.964", "Er 3.616 7.373 46.952", "Er 1.066 2.078 46.761", "Si 1.863 4.926 46.639", "Si 3.909 2.868 46.624", "Si 6.417 7.422 46.110", "Si 5.874 1.724 47.319", "Si 0.719 6.893 47.311", "Er 3.977 2.242 49.485", "Er 1.221 4.998 49.487", "Er 6.372 7.387 49.315", "Si 7.217 2.521 49.227", "Si 1.498 0.533 49.224", "Si 4.032 5.054 48.670", "Si 3.464 7.033 49.893", "Si 6.010 4.482 49.895", "Er 1.565 7.548 52.061", "Er 6.525 2.588 52.061", "Er 3.952 4.975 51.882", "Si 4.786 0.121 51.748", "Si 6.797 5.809 51.748", "Si 1.627 2.650 51.205", "Si 1.063 4.636 52.427", "Si 3.613 2.085 52.427", "F 1.466 2.727 40.436"]}, "notes_on_the_results": {"warnings": ["In r²SCAN the segregation energy from Si changes by +0.20 eV at the lower density, so the main value isn't a lone dopant's."]}, "run_times": ["r²SCAN relaxation in our DFT code, 42 runs (145 to 146 atoms): 132 to 669 s each on 16 vCPUs (AMD EPYC).", "search of the dopant's sites with the learned potential PET-MAD (145 atoms): 587 s on 16 vCPUs (AMD EPYC).", "r²SCAN single point in our DFT code, 15 runs (2 to 146 atoms): 3 to 466 s each on 16 vCPUs (AMD EPYC).", "HSE06 single point in our DFT code, 4 runs (145 to 146 atoms): 1,800 to 5,384 s each on 60 vCPUs (AMD EPYC, Intel Xeon).", "r²SCAN relaxation in our DFT code, 4 runs (580 to 581 atoms): 565 to 1,358 s each on 60 vCPUs (AMD EPYC, Intel Xeon).", "r²SCAN single point in our DFT code (580 atoms): 306 s on 32 vCPUs (AMD EPYC).", "run in our DFT code that needed a larger machine, 3 runs (581 atoms): 834 to 886 s each on 32 vCPUs (AMD EPYC).", "r²SCAN single point in our DFT code, 3 runs (581 atoms): 486 to 580 s each on 60 vCPUs (AMD EPYC, Intel Xeon).", "r²SCAN band edges of a bulk crystal in our DFT code, 2 runs (2 atoms): 5 s each on 16 vCPUs (AMD EPYC).", "HSE06 band edges of a bulk crystal in our DFT code (2 atoms): 7 s on 16 vCPUs (AMD EPYC)."]}